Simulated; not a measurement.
{"material": "Fd-3m Pd₁₃Te₃(100) on P6₃/mmc VP(10-10)", "family": "joints between two conductors", "design": {"substrate": "VP", "film": "Pd13Te3", "fit": 1}, "method": "One abrupt interface between two stoichiometric slabs in vacuum, at 0 K, with the film strained to the substrate. Indices are on the axes of each space group's standard setting. Each crystal was relaxed beforehand in r²SCAN+rVV10 in VASP. The learned potential PET-MAD ranked its faces and endings, and with D3 chose the arrangement, and but for magnetic metals and some other magnets set the film's thinning and inner displacements and each slab's far face, which DFT holds as they are. r²SCAN+rVV10 in our DFT code (PAW, 480 eV, dipole correction) relaxed up to 6 Å on each side of the interface, and the same atoms of each slab alone, for up to three pairs of endings. The values are those of the pair with the highest work of separation less the cost of its two cuts, which is the potential's less what the bare slabs gain in DFT.", "check_against_measurements": {"summary": "The works were compared with published values for 30 pairs. The 6 pairs of solid elements, whose values rest on estimated surface energies, were 0.27 J/m² off (root mean square), but the 24 of a metal on a carbide, nitride or boride, mostly measured as liquid drops and then raised by 28% (the median by which the solid metals' calculated surface energies exceed their liquids' measured surface tensions), were 1.3 J/m² too high on average, and their differences hardly beat predicting none (1.15 against 1.26 J/m²). The work functions of 41 faces, nearly all of elements, were 0.31 eV off, and 0.11 eV too low on average. Works between other compounds, and the distance, are unchecked. About a fifth of the library was added after this comparison: most of its magnets, ordered alloys and semimetals, every crystal of over 24 atoms, and those with Pr, Nd or a noble gas.", "properties": {"work of separation": {"bar": "missed, with an error in a change of 1.18 J/m², against a bar of 0.45 and 1.44 for predicting no change", "least_change_taken_as_resolved": "1.45 J/m²"}, "contact potential": {"bar": "missed, with an error in a change of 0.41 eV, against a bar of 0.30 and 0.82 for predicting no change", "least_change_taken_as_resolved": "0.45 eV"}}}, "warnings": ["Only those faces of Pd₁₃Te₃ that have small cells were tried, so it may have one of lower energy.", "Nothing tests how far the two crystals would react in time, or whether this interface could be grown. Other faces, endings or oxygen contents can give very different values."], "caution": "Some of these results are doubtful; see the notes after them.", "substrate": {"formula": "VP", "space_group": "P6_3/mmc", "lattice_lengths_A": [3.137, 3.137, 6.195], "face": "(10-10)", "cells_in_the_ending": 1, "outer_planes_before_relaxing": "P, V₂ at 0.9 Å, P at 1.8 Å, P at 2.7 Å", "on_the_relaxed_bare_face": "each element's outermost atom lies at a depth of 0.0 Å for P and 1.0 Å for V", "bare_work_function_eV": 4.9}, "film": {"formula": "Pd13Te3", "space_group": "Fd-3m", "lattice_lengths_A": [12.745, 12.745, 12.745], "face": "(100)", "cells_in_the_ending": 1, "outer_planes_before_relaxing": "Pd₃Te, Pd₆Te at 1.7 Å, Pd at 1.9 Å (the cut goes through a plane of Pd₆Te₂, and leaves it partly filled, with Pd₃Te)", "on_the_relaxed_bare_face": "each element's outermost atom lies at a depth of 0.0 Å for Te and 0.1 Å for Pd", "note": "The lattice lengths are the unstrained crystal's, and the bare levels the strained film's.", "bare_work_function_eV": 4.76}, "fit": "1 cell of Pd₁₃Te₃(100) on 4 of VP(10-10), with [01-1] along [2-42-3], in 77.7 Å² and 144 atoms; the film is strained by −1.5% and −2.8% in the plane and +4.1% along its normal", "values": {"work_of_separation_J_per_m2": 3.03, "shortest_distance_across_A": 2.31, "contact_potential_eV": -0.14}, "standard_errors": {"work_of_separation_J_per_m2": 0.02, "contact_potential_eV": 0.03}, "definitions": {"work_of_separation_J_per_m2": "The energy to part the interface into two relaxed slabs, with the film still strained.", "shortest_distance_across_A": "The shortest distance between an atom of the substrate and one of the film.", "contact_potential_eV": "The film's work function less the substrate's, on the bare faces that join.", "standard_errors": "Rough allowances for tied endings, a field in a slab, charge in r²SCAN's bands or a semimetal's gap on the k-mesh. They aren't statistical, and leave out the method's own error."}, "search": ["the learned potential PET-MAD, with D3's dispersion, relaxed 30 placings of 3 pairs of endings, and has a work of separation of 3.13 J/m² for this one", "VP ends, before relaxing and in one cell of its face, in P, V₂ at 0.9 Å, P at 1.8 Å, P at 2.7 Å", "Pd₁₃Te₃ ends, before relaxing and in one cell of its face, in Pd₃Te, Pd₆Te at 1.7 Å, Pd at 1.9 Å (the cut goes through a plane of Pd₆Te₂, and leaves it partly filled, with Pd₃Te)"], "other_endings": ["in the same DFT with Pd₁₃Te₃ ending in Pd₃Te, Pd₆Te at 1.6 Å, Pd at 1.8 Å (the cut goes through a plane of Pd₆Te₂, and leaves it partly filled, with Pd₃Te), which ranks 0.04 J/m² behind: contact potential −0.20 eV and work of separation 3.00 J/m², with a bare work function of 4.70 eV for Pd₁₃Te₃ and Pd–P nearest across (its joined cell's furthest atom, of Pd, moved 2.72 Å; less sure, for a rearranged joined cell)", "in the same DFT with Pd₁₃Te₃ ending in Pd₆Te, Pd at 0.3 Å, Pd₆Te₂ at 1.8 Å, which ranks 0.13 J/m² behind: contact potential −0.06 eV and work of separation 2.90 J/m², with a bare work function of 4.85 eV for Pd₁₃Te₃ and Pd–P nearest across (its joined cell's furthest atom, of Te, moved 0.72 Å; less sure, for a rearranged bare slab)", "another pair of endings ties with the first, in this ranking or in the potential's alone, so its values could have come first"], "bonding": "shortest distance across 2.31 Å (Pd–P, the film's atom first); contacts within 1.17 times their covalent radii and 0.7 Å of both atoms' shortest: Pd–P 18.0 per nm² at 2.31–2.80 Å, Pd–V 24.4 per nm² at 2.60–3.40 Å, Te–V 5.1 per nm² at 2.80–3.01 Å, Te–P 1.3 per nm² at 2.84 Å", "structure": {"cell_A": [[6.275, 6.195, 0.0], [-6.275, 6.195, 0.0], [0.0, 0.0, 40.32]], "symbols": "P V V P P V V P P V V P P V V P P V V P P V V P P V V P P V V P P V V P P V V P P V V P P V V P P V V P P V V P P V V P P V V P P V V P P V V P P V V P P V V P Pd Pd Te Pd Pd Pd Pd Pd Pd Pd Te Pd Pd Pd Pd Pd Te Te Pd Pd Pd Pd Pd Pd Pd Pd Te Pd Pd Pd Pd Pd Te Te Pd Pd Pd Pd Pd Pd Pd Pd Te Pd Pd Pd Pd Pd Te Te Pd Pd Pd Pd Pd Pd Pd Pd Te Pd Pd Pd Te Pd", "substrate_atoms": 80, "positions_from_the_learned_potential_A": [[-1.57, 7.74, 7.03], [-3.14, 6.3, 8.1], [-3.14, 9.19, 8.1], [4.7, 4.65, 8.78], [-3.14, 7.74, 9.86], [-1.57, 6.17, 10.69], [-1.57, 9.31, 10.69], [-0.0, 10.84, 11.6], [-1.57, 7.74, 12.49], [-3.14, 6.2, 13.4], [-3.14, 9.29, 13.4], [4.71, 4.65, 14.3], [-3.14, 7.74, 15.2], [-1.58, 6.19, 16.1], [-1.56, 9.29, 16.09], [0.01, 10.83, 17.02], [-1.62, 7.77, 17.89], [-3.21, 6.16, 18.69], [3.17, 3.2, 18.82], [-1.37, 10.79, 19.79], [1.57, 1.55, 7.03], [-0.0, 0.1, 8.1], [-0.0, 2.99, 8.1], [1.57, 4.65, 8.78], [0.0, 1.55, 9.86], [-4.71, 6.17, 10.69], [1.57, 3.12, 10.69], [3.14, 4.65, 11.6], [-4.71, 7.74, 12.49], [-6.27, 6.2, 13.4], [0.0, 3.1, 13.4], [1.57, 4.65, 14.3], [0.02, 1.55, 15.2], [-4.71, 6.21, 16.12], [1.58, 3.1, 16.1], [3.16, 4.64, 16.99], [1.55, 1.62, 17.93], [-6.27, 6.19, 18.74], [-0.07, 3.17, 18.88], [1.55, 4.76, 19.71], [1.57, 7.74, 7.03], [-0.0, 6.3, 8.1], [-0.0, 9.19, 8.1], [1.57, 10.84, 8.78], [0.0, 7.74, 9.86], [1.57, 6.17, 10.69], [1.57, 9.31, 10.69], [-3.14, 4.65, 11.6], [1.57, 7.74, 12.49], [0.0, 6.2, 13.4], [0.0, 9.29, 13.4], [1.57, 10.84, 14.3], [-0.0, 7.74, 15.2], [1.57, 6.19, 16.1], [1.56, 9.28, 16.1], [-3.15, 4.61, 17.0], [1.63, 7.72, 17.9], [-0.06, 6.16, 18.64], [0.05, 9.24, 18.77], [1.5, 10.86, 19.9], [4.7, 7.74, 7.03], [3.13, 6.3, 8.1], [3.13, 9.19, 8.1], [-1.57, 4.65, 8.78], [3.14, 7.74, 9.86], [4.7, 6.17, 10.69], [-1.57, 3.12, 10.69], [-0.0, 4.65, 11.6], [-1.57, 1.55, 12.49], [3.14, 6.2, 13.4], [-3.14, 3.1, 13.4], [-1.57, 4.65, 14.3], [3.13, 7.74, 15.2], [4.72, 6.2, 16.09], [-1.58, 3.1, 16.06], [-0.01, 4.61, 16.98], [-1.55, 1.59, 17.82], [3.28, 6.16, 18.72], [-3.16, 3.12, 18.86], [-1.67, 4.79, 19.71], [-1.76, 10.32, 33.22], [1.72, 4.1, 33.06], [1.55, 10.43, 33.29], [-1.06, 4.72, 32.57], [3.25, 8.97, 31.89], [-0.06, 11.94, 31.68], [0.02, 8.98, 31.73], [-0.03, 2.43, 31.68], [-3.36, 5.79, 31.71], [3.31, 5.99, 31.75], [0.79, 6.48, 32.39], [-3.03, 8.69, 31.44], [-1.15, 6.83, 30.53], [1.11, 4.62, 30.43], [1.61, 7.4, 30.02], [-1.63, 4.15, 29.98], [-4.78, 7.3, 30.11], [-1.66, 10.47, 30.14], [4.58, 7.45, 29.93], [1.67, 10.3, 29.93], [-0.03, 11.95, 28.57], [-3.18, 8.89, 28.43], [3.05, 5.6, 28.49], [-3.09, 6.0, 28.53], [0.19, 2.73, 28.49], [-0.27, 8.84, 28.55], [3.11, 8.89, 28.42], [-0.02, 5.79, 28.28], [-1.72, 4.1, 26.95], [1.66, 7.47, 26.94], [1.54, 10.43, 26.82], [4.68, 7.34, 26.82], [1.54, 4.24, 26.82], [-1.6, 7.33, 26.82], [-1.47, 10.57, 26.69], [-4.86, 7.2, 26.69], [-3.18, 8.87, 25.21], [-0.06, 5.73, 25.32], [-0.0, 2.81, 25.08], [-0.04, 8.7, 25.17], [2.99, 5.82, 25.25], [-3.0, 5.82, 25.19], [-0.16, 12.12, 25.13], [3.11, 8.86, 25.01], [4.55, 7.08, 23.36], [1.36, 10.58, 23.71], [-4.71, 7.11, 23.48], [-1.51, 10.45, 23.53], [1.48, 7.26, 23.47], [-1.65, 4.3, 23.54], [-1.27, 7.13, 23.15], [1.6, 4.5, 23.41], [-0.07, 5.31, 21.31], [2.84, 9.06, 22.06], [-3.18, 5.5, 21.47], [3.23, 5.08, 21.3], [0.08, 9.36, 21.5], [0.0, 2.73, 22.16], [-3.14, 8.78, 22.38], [0.05, 12.0, 21.54], [-4.58, 7.72, 20.39], [-1.61, 7.59, 20.35], [4.6, 7.71, 20.62], [1.51, 7.38, 20.35]], "relaxed_positions_A": [[-1.57, 7.74, 7.03], [-3.14, 6.3, 8.1], [-3.14, 9.19, 8.1], [4.7, 4.65, 8.78], [-3.14, 7.74, 9.86], [-1.57, 6.17, 10.69], [-1.57, 9.31, 10.69], [-0.0, 10.84, 11.6], [-1.57, 7.74, 12.49], [-3.14, 6.2, 13.4], [-3.14, 9.29, 13.4], [4.71, 4.65, 14.3], [-3.14, 7.75, 15.2], [-1.59, 6.19, 16.11], [-1.56, 9.29, 16.11], [0.01, 10.83, 17.02], [-1.6, 7.75, 17.89], [-3.21, 6.15, 18.73], [3.16, 3.18, 18.81], [-1.42, 10.77, 19.78], [1.57, 1.55, 7.03], [-0.0, 0.1, 8.1], [-0.0, 2.99, 8.1], [1.57, 4.65, 8.78], [0.0, 1.55, 9.86], [-4.71, 6.17, 10.69], [1.57, 3.12, 10.69], [3.14, 4.65, 11.6], [-4.71, 7.74, 12.49], [-6.27, 6.2, 13.4], [0.0, 3.1, 13.4], [1.57, 4.65, 14.3], [0.01, 1.55, 15.2], [-4.71, 6.21, 16.14], [1.57, 3.1, 16.12], [3.16, 4.64, 17.0], [1.55, 1.6, 17.92], [-6.27, 6.17, 18.79], [-0.05, 3.16, 18.88], [1.56, 4.74, 19.73], [1.57, 7.74, 7.03], [-0.0, 6.3, 8.1], [-0.0, 9.19, 8.1], [1.57, 10.84, 8.78], [0.0, 7.74, 9.86], [1.57, 6.17, 10.69], [1.57, 9.31, 10.69], [-3.14, 4.65, 11.6], [1.57, 7.74, 12.49], [0.0, 6.2, 13.4], [0.0, 9.29, 13.4], [1.57, 10.84, 14.3], [-0.0, 7.74, 15.2], [1.57, 6.2, 16.12], [1.57, 9.27, 16.12], [-3.15, 4.62, 17.01], [1.6, 7.71, 17.91], [-0.05, 6.15, 18.69], [0.04, 9.25, 18.78], [1.5, 10.84, 19.99], [4.7, 7.74, 7.03], [3.13, 6.3, 8.1], [3.13, 9.19, 8.1], [-1.57, 4.65, 8.78], [3.14, 7.74, 9.86], [4.7, 6.17, 10.69], [-1.57, 3.12, 10.69], [-0.0, 4.65, 11.6], [-1.57, 1.55, 12.49], [3.14, 6.2, 13.4], [-3.14, 3.1, 13.4], [-1.57, 4.65, 14.3], [3.14, 7.74, 15.2], [4.72, 6.2, 16.13], [-1.58, 3.09, 16.12], [-0.01, 4.63, 16.98], [-1.54, 1.57, 17.87], [3.24, 6.17, 18.78], [-3.16, 3.12, 18.9], [-1.66, 4.77, 19.72], [-1.75, 10.33, 33.27], [1.73, 4.11, 33.11], [1.56, 10.43, 33.34], [-1.06, 4.73, 32.63], [3.25, 8.98, 31.94], [-0.05, 11.95, 31.73], [0.03, 8.99, 31.78], [-0.02, 2.44, 31.73], [-3.35, 5.8, 31.76], [3.32, 6.0, 31.8], [0.8, 6.49, 32.44], [-3.03, 8.7, 31.49], [-1.14, 6.84, 30.58], [1.12, 4.62, 30.49], [1.62, 7.41, 30.07], [-1.62, 4.16, 30.03], [-4.77, 7.31, 30.16], [-1.65, 10.48, 30.2], [4.59, 7.46, 29.98], [1.68, 10.31, 29.99], [-0.02, 11.96, 28.62], [-3.17, 8.9, 28.48], [3.06, 5.61, 28.54], [-3.08, 6.01, 28.58], [0.2, 2.74, 28.54], [-0.26, 8.85, 28.6], [3.12, 8.9, 28.47], [-0.01, 5.8, 28.33], [-1.71, 4.11, 27.0], [1.67, 7.48, 27.0], [1.55, 10.44, 26.87], [4.69, 7.35, 26.87], [1.55, 4.25, 26.87], [-1.59, 7.34, 26.87], [-1.46, 10.58, 26.74], [-4.85, 7.21, 26.74], [-3.17, 8.89, 25.31], [-0.03, 5.74, 25.35], [0.01, 2.82, 25.09], [-0.05, 8.71, 25.21], [2.97, 5.82, 25.32], [-2.96, 5.8, 25.26], [-0.21, 12.18, 25.15], [3.11, 8.89, 25.05], [4.45, 7.1, 23.39], [1.33, 10.61, 23.8], [-4.6, 7.11, 23.62], [-1.54, 10.47, 23.58], [1.5, 7.28, 23.51], [-1.65, 4.3, 23.54], [-1.25, 7.19, 23.2], [1.62, 4.5, 23.44], [-0.08, 5.27, 21.33], [2.72, 9.14, 22.03], [-3.15, 5.57, 21.48], [3.24, 5.14, 21.34], [-0.0, 9.51, 21.45], [0.06, 2.63, 22.23], [-3.15, 8.78, 22.39], [0.13, 12.14, 21.6], [-4.55, 7.76, 20.36], [-1.61, 7.63, 20.36], [4.54, 7.72, 20.71], [1.43, 7.46, 20.39]], "largest_force_eV_per_A": 0.062}, "notes_on_the_results": {"warnings": ["Alone, the slab of Pd₁₃Te₃ has rearranged, moving an atom of Te by 1.2 Å. Its bare levels are that slab's, and the work is measured against it."]}, "run_times": ["structure search with the learned potential PET-MAD and D3 (144 atoms): 249 s on 16 vCPUs (Intel Xeon).", "r²SCAN+rVV10 relaxation of a slab in our DFT code, 7 runs (64 to 144 atoms): 94 to 522 s each on 16 vCPUs (Intel Xeon).", "r²SCAN+rVV10 single point of a slab in our DFT code, 7 runs (64 to 144 atoms): 86 to 691 s each on 16 vCPUs (Intel Xeon)."]}